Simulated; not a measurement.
{"series": "Core levels of the products of the adsorption of the methylsilanes on bare monoclinic ZrO₂(-111)", "what_changes": "the number of methyl groups", "about": "These values are gathered from the members' own records, and the series may have further members that aren't given here. A pair of members is compared in the methods that have both. The methods disagree on it if two put it in opposite orders, each by more than any stated margin, and it's otherwise too close to tell if one is within that margin. Signs are counted likewise. A percentage is null where the mean size is within the margin. Agreement between methods doesn't show that they're right.", "quantities": [{"quantity": "Si 2p3/2 binding energy from the clean face's vacuum level, in eV", "methods_and_checks": ["Plane-wave PAW DFT in VASP 6.6.1, as the difference of total energies with and without a core hole, corrected on a surface for the hole's periodic images. Each functional takes the same structure, which r²SCAN+rVV10 in our DFT code relaxed, mostly from a learned potential's proposal. Each element's binding energies are tied to one measured line, so the functionals' agreement on their size shows little, and it's their changes between members that test them. The runs have a frozen core, and on our test molecules r²SCAN's 2p shifts of Al, Si, P and S were on average 6 to 7% larger than all-electron PySCF's, by up to 0.6 eV, and some metals' were off by as large a share or more. A small shift whose initial- and final-state parts nearly cancel can be off by a larger one. A member with unlike atoms of an element gives the sort that its note names. Unless the quantity names an element, that atom can be of another element from one member to the next, as the one that binds comes first. Outside metals each face has its own zero, its vacuum level, so a change of binding energy between faces includes that of their potentials, and spectra wouldn't show it as it stands. Members can differ in their site and coverage, and their own records have the known errors."], "members": [{"member": "SiH4", "note": "2p3/2 of Si in SiH3, bonded to 3 H, and to O of the surface; its sort is unchecked against measurements", "r²SCAN": 105.71, "HSE06": 105.76, "PBEsol": 105.64}, {"member": "SiHMe3", "note": "2p3/2 of Si in C3H9Si, bonded to 3 C, and to O of the surface; its sort is unchecked against measurements", "r²SCAN": 105.99, "HSE06": 106.05, "PBEsol": 105.94}], "agreement": {"margin": 0.1, "all methods": {"on_each_member's_sign": {"agree": 2, "disagree": 0}, "on_each_pair's_order": {"agree": 1, "disagree": 0}}, "HSE06 against r²SCAN": {"on_each_member's_sign": {"agree": 2, "disagree": 0}, "on_each_pair's_order": {"agree": 1, "disagree": 0}, "mean_difference": 0.055, "mean_absolute_difference_as_percent_of_the_mean_size": 0.1, "mean_absolute_difference_in_changes_between_members_as_percent_of_their_mean_size": 3.6}, "PBEsol against r²SCAN": {"on_each_member's_sign": {"agree": 2, "disagree": 0}, "on_each_pair's_order": {"agree": 1, "disagree": 0}, "mean_difference": -0.06, "mean_absolute_difference_as_percent_of_the_mean_size": 0.1, "mean_absolute_difference_in_changes_between_members_as_percent_of_their_mean_size": 7.1}}}, {"quantity": "shift of the named atom's line from the free molecule's, in eV", "methods_and_checks": ["Plane-wave PAW DFT in VASP 6.6.1, as the difference of total energies with and without a core hole, corrected on a surface for the hole's periodic images. Each functional takes the same structure, which r²SCAN+rVV10 in our DFT code relaxed, mostly from a learned potential's proposal. Each element's binding energies are tied to one measured line, so the functionals' agreement on their size shows little, and it's their changes between members that test them. The runs have a frozen core, and on our test molecules r²SCAN's 2p shifts of Al, Si, P and S were on average 6 to 7% larger than all-electron PySCF's, by up to 0.6 eV, and some metals' were off by as large a share or more. A small shift whose initial- and final-state parts nearly cancel can be off by a larger one. A member with unlike atoms of an element gives the sort that its note names. Unless the quantity names an element, that atom can be of another element from one member to the next, as the one that binds comes first. Outside metals each face has its own zero, its vacuum level, so a change of binding energy between faces includes that of their potentials, and spectra wouldn't show it as it stands. Members can differ in their site and coverage, and their own records have the known errors."], "members": [{"member": "SiH4", "note": "2p3/2 of Si in SiH3, bonded to 3 H, and to O of the surface; counted from free SiH4's Si bonded to 4 H; its sort is unchecked against measurements", "r²SCAN": -1.39, "HSE06": -1.34, "PBEsol": -1.46}, {"member": "SiHMe3", "note": "2p3/2 of Si in C3H9Si, bonded to 3 C, and to O of the surface; counted from free SiHMe3's Si bonded to H and 3 C; its sort is unchecked against measurements", "r²SCAN": 0.02, "HSE06": 0.06, "PBEsol": -0.05}], "agreement": {"margin": 0.1, "all methods": {"on_each_member's_sign": {"agree": 1, "disagree": 0, "too_close_to_tell": 1}, "on_each_pair's_order": {"agree": 1, "disagree": 0}}, "HSE06 against r²SCAN": {"on_each_member's_sign": {"agree": 1, "disagree": 0, "too_close_to_tell": 1}, "on_each_pair's_order": {"agree": 1, "disagree": 0}, "mean_difference": 0.045, "mean_absolute_difference_as_percent_of_the_mean_size": 6.4, "mean_absolute_difference_in_changes_between_members_as_percent_of_their_mean_size": 0.7}, "PBEsol against r²SCAN": {"on_each_member's_sign": {"agree": 1, "disagree": 0, "too_close_to_tell": 1}, "on_each_pair's_order": {"agree": 1, "disagree": 0}, "mean_difference": -0.07, "mean_absolute_difference_as_percent_of_the_mean_size": 9.9, "mean_absolute_difference_in_changes_between_members_as_percent_of_their_mean_size": 0.0}}}, {"quantity": "shift from the substrate's own line, of a surface atom that the species has changed, in eV", "methods_and_checks": ["Plane-wave PAW DFT in VASP 6.6.1, as the difference of total energies with and without a core hole, corrected on a surface for the hole's periodic images. Each functional takes the same structure, which r²SCAN+rVV10 in our DFT code relaxed, mostly from a learned potential's proposal. Each element's binding energies are tied to one measured line, so the functionals' agreement on their size shows little, and it's their changes between members that test them. The runs have a frozen core, and on our test molecules r²SCAN's 2p shifts of Al, Si, P and S were on average 6 to 7% larger than all-electron PySCF's, by up to 0.6 eV, and some metals' were off by as large a share or more. A small shift whose initial- and final-state parts nearly cancel can be off by a larger one. A member with unlike atoms of an element gives the sort that its note names. Unless the quantity names an element, that atom can be of another element from one member to the next, as the one that binds comes first. Outside metals each face has its own zero, its vacuum level, so a change of binding energy between faces includes that of their potentials, and spectra wouldn't show it as it stands. Members can differ in their site and coverage, and their own records have the known errors."], "members": [{"member": "SiH4", "note": "1s of surface O bonded to 2 Zr, and to Si of the species; its sort is unchecked against measurements", "r²SCAN": 0.52, "HSE06": 0.47, "PBEsol": 0.45}, {"member": "SiHMe3", "note": "1s of surface O bonded to 2 Zr, and to Si of the species; its sort is unchecked against measurements", "r²SCAN": 0.91, "HSE06": 0.9, "PBEsol": 0.81}], "agreement": {"margin": 0.1, "all methods": {"on_each_member's_sign": {"agree": 2, "disagree": 0}, "on_each_pair's_order": {"agree": 1, "disagree": 0}}, "HSE06 against r²SCAN": {"on_each_member's_sign": {"agree": 2, "disagree": 0}, "on_each_pair's_order": {"agree": 1, "disagree": 0}, "mean_difference": -0.03, "mean_absolute_difference_as_percent_of_the_mean_size": 4.2, "mean_absolute_difference_in_changes_between_members_as_percent_of_their_mean_size": 10.3}, "PBEsol against r²SCAN": {"on_each_member's_sign": {"agree": 2, "disagree": 0}, "on_each_pair's_order": {"agree": 1, "disagree": 0}, "mean_difference": -0.085, "mean_absolute_difference_as_percent_of_the_mean_size": 11.9, "mean_absolute_difference_in_changes_between_members_as_percent_of_their_mean_size": 7.7}}}]}